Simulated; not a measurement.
{"formula": "CaLa2ZrO6", "space_group": "R-3", "property": "electric field gradients and quadrupole couplings", "method": {"name": "r²SCAN", "program": "dft", "known_error": "In our tests on 74 crystals, 83 quadrupole couplings of various elements lay typically 10% from the measured ones, and within 25% four times in five, though small ones can be far off."}, "notes": ["The gradients are for atoms at rest. Vzz is the tensor's principal value of largest size. A coupling is the size of eQVzz/h, for the isotope's tabulated quadrupole moment Q (Stone, IAEA, INDC(NDS)-0833, 2021).", "The remaining notes are on the crystal's structure and ground state.", "The gap in r²SCAN is typically 20 to 30% too narrow, by our tests."], "values": {"sites": {"Ca": {"Vzz_1e21_V_per_m2": 3.11, "asymmetry": 0.0, "isotope": "43Ca", "quadrupole_coupling_size_MHz": 3.07, "highest_NQR_line_MHz": 0.658}, "La": {"Vzz_1e21_V_per_m2": 21.9, "asymmetry": 0.0, "Vzz_axis": "along c", "isotope": "139La", "quadrupole_coupling_size_MHz": 109, "highest_NQR_line_MHz": 23.4}, "Zr": {"Vzz_1e21_V_per_m2": -1.88, "asymmetry": 0.0, "isotope": "91Zr", "quadrupole_coupling_size_MHz": 8.01, "highest_NQR_line_MHz": 2.4}, "O": {"Vzz_1e21_V_per_m2": 2.44, "asymmetry": 0.46, "isotope": "17O", "quadrupole_coupling_size_MHz": 1.51, "highest_NQR_line_MHz": 0.437}}}, "structure": {"cell": {"a": 5.985, "c": 14.381}, "sites": [["Ca", "3a", 0, 0, 0], ["La", "6c", 0, 0, 0.2661], ["Zr", "3b", 0, 0, 0.5], ["O", "18f", 0.04, 0.2999, 0.5868]], "relaxed_in": "r²SCAN", "starting_structure": "a calculated one from the Alexandria database"}, "ground_state": {"method": "r²SCAN", "program": "dft", "energy_above_hull_meV_per_atom": 39, "magnetic_order": "none"}, "run_times": {"this_property": ["r²SCAN single point with electric field gradients (10 atoms, 7×7×7 k-mesh): 13 s on 4 vCPUs (AMD EPYC)."]}}